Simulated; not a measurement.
{"formula": "CoPtP", "space_group": "F-43m", "property": "plasma frequency and Fermi velocity", "method": {"name": "r²SCAN", "program": "The DFT code and BoltzTraP2 26.3.1", "known_error": "In our tests on 28 metals, its plasma frequencies missed the measured ones by 13% in the median and were mostly too high, most of all in the magnets Fe and FeSn, at 1.7 and 2.6 times the measured."}, "notes": ["BoltzTraP2 interpolated the bands from 245 irreducible k-points. The sums over the Fermi surface are at 300 K, without spin–orbit coupling, averaged over magnetic domains. The plasma frequency is Drude's, unscreened. All electrons are taken to have one mean free path λ, which isn't calculated. Correlations that make electrons heavier are left out.", "These are the figures of the magnetic order that is given, and can change much with that order.", "The remaining notes are on the crystal's structure and ground state.", "r²SCAN puts the magnetic metals Cr, Fe and Co too low in energy beside many of their compounds, so one that has been made can seem unstable, most of all where that element is among its competing phases.", "r²SCAN can give a metal moments that are too large, or that the real one lacks, and can choose the wrong order."], "caution": "The crystal's structure or ground state is in some doubt; see the notes after the results.", "values": {"plasma_frequency_eV": 4.94, "rms_fermi_velocity_1e5_m_per_s": 6.14, "resistivity_times_mean_free_path_1e-16_ohm_m2": 12.8}, "structure": {"cell": {"a": 5.448}, "sites": [["Co", "4a", 0, 0, 0], ["Pt", "4b", 0.5, 0.5, 0.5], ["P", "4c", 0.25, 0.25, 0.25]], "relaxed_in": "r²SCAN", "starting_structure": "a calculated one from the Alexandria database"}, "ground_state": {"method": "r²SCAN", "program": "dft", "energy_above_hull_meV_per_atom": 64, "magnetic_order": "antiferromagnetic"}, "notes_on_the_results": {"notes": ["On their own k-mesh, these sums have 0.33 states per eV and atom at the Fermi level.", "The remaining notes are on the crystal's structure and ground state.", "Another structure of this formula, one built by analogy with a form of CoPdP, in space group P4/nmm, lies 14 meV per atom below the crystal."]}, "run_times": {"this_property": ["r²SCAN single point with band energies, 3 runs (6 atoms, 3,456 k-points, spin-polarised): from 21 s (bands at 100 k-points) to 41 s (bands at 245 k-points) on 16 vCPUs (Intel Xeon), summing to 1.7 min.", "BoltzTraP2, band interpolation and Boltzmann transport, 2 runs (6 atoms, 10 bands): 10 s (100 irreducible k-points) and 14 s (245 irreducible k-points) on 4 vCPUs (AMD EPYC).", "Together these used 29 vCPU-minutes."]}}